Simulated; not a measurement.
{"material": "I4/mmm MoSi₂(001) on P4/nmm HfSiS(001)", "family": "joints between two conductors", "design": {"substrate": "HfSiS", "film": "MoSi2", "fit": 1}, "method": "One abrupt interface between two stoichiometric slabs in vacuum, at 0 K, with the film strained to the substrate. Indices are on the axes of each space group's standard setting. Each crystal was relaxed beforehand in r²SCAN+rVV10 in VASP. The learned potential PET-MAD ranked its faces and endings, and with D3 chose the arrangement, and but for magnetic metals and some other magnets set the film's thinning and inner displacements and each slab's far face, which DFT holds as they are. r²SCAN+rVV10 in our DFT code (PAW, 480 eV, dipole correction) relaxed up to 6 Å on each side of the interface, and the same atoms of each slab alone, for up to three pairs of endings. The values are those of the pair with the highest work of separation less the cost of its two cuts, which is the potential's less what the bare slabs gain in DFT.", "check_against_measurements": {"summary": "The works were compared with published values for 30 pairs. The 6 pairs of solid elements, whose values rest on estimated surface energies, were 0.27 J/m² off (root mean square), but the 24 of a metal on a carbide, nitride or boride, mostly measured as liquid drops and then raised by 28% (the median by which the solid metals' calculated surface energies exceed their liquids' measured surface tensions), were 1.3 J/m² too high on average, and their differences hardly beat predicting none (1.15 against 1.26 J/m²). The work functions of 41 faces, nearly all of elements, were 0.31 eV off, and 0.11 eV too low on average. Works between other compounds, and the distance, are unchecked. About a fifth of the library was added after this comparison: most of its magnets, ordered alloys and semimetals, every crystal of over 24 atoms, and those with Pr, Nd or a noble gas.", "properties": {"work of separation": {"bar": "missed, with an error in a change of 1.18 J/m², against a bar of 0.45 and 1.44 for predicting no change", "least_change_taken_as_resolved": "1.45 J/m²"}, "contact potential": {"bar": "missed, with an error in a change of 0.41 eV, against a bar of 0.30 and 0.82 for predicting no change", "least_change_taken_as_resolved": "0.45 eV"}}}, "warnings": ["Nothing tests how far the two crystals would react in time, or whether this interface could be grown. Other faces, endings or oxygen contents can give very different values."], "caution": "Some of these results are doubtful; see the notes after them.", "substrate": {"formula": "HfSiS", "space_group": "P4/nmm", "lattice_lengths_A": [3.515, 3.515, 7.999], "face": "(001)", "cells_in_the_ending": 1, "outer_planes_before_relaxing": "S, Hf at 0.9 Å", "on_the_relaxed_bare_face": "each element's outermost atom lies at a depth of 0.0 Å for S, 1.0 Å for Hf and 3.1 Å for Si", "bare_work_function_eV": 4.72}, "film": {"formula": "MoSi2", "space_group": "I4/mmm", "lattice_lengths_A": [3.198, 3.198, 7.817], "face": "(001)", "cells_in_the_ending": 1, "outer_planes_before_relaxing": "Si, Mo at 1.3 Å, Si at 2.6 Å", "on_the_relaxed_bare_face": "each element's outermost atom lies at a depth of 0.0 Å for Si and 1.2 Å for Mo", "note": "The lattice lengths are the unstrained crystal's, and the bare levels the strained film's.", "bare_work_function_eV": 4.6}, "fit": "5 cells of MoSi₂(001) on 4 of HfSiS(001), with [2-10] along [100], in 49.4 Å² and 93 atoms; the film is strained by −1.7% and −1.7% in the plane and +0.9% along its normal", "values": {"work_of_separation_J_per_m2": 0.95, "shortest_distance_across_A": 2.41, "contact_potential_eV": -0.12}, "standard_errors": {}, "definitions": {"work_of_separation_J_per_m2": "The energy to part the interface into two relaxed slabs, with the film still strained.", "shortest_distance_across_A": "The shortest distance between an atom of the substrate and one of the film.", "contact_potential_eV": "The film's work function less the substrate's, on the bare faces that join."}, "search": ["the learned potential PET-MAD, with D3's dispersion, relaxed 32 placings, and has a work of separation of 0.85 J/m² for this one", "HfSiS ends, before relaxing and in one cell of its face, in S, Hf at 0.9 Å", "MoSi₂ ends, before relaxing and in one cell of its face, in Si, Mo at 1.3 Å, Si at 2.6 Å"], "other_endings": [], "bonding": "shortest distance across 2.41 Å (Si–S, the film's atom first); contacts within 1.17 times their covalent radii and 0.7 Å of both atoms' shortest: Si–S 8.1 per nm² at 2.41–2.42 Å, Si–Hf 2.0 per nm² at 3.03 Å", "structure": {"cell_A": [[7.03, 0.0, 0.0], [0.0, 7.03, 0.0], [0.0, 0.0, 40.32]], "symbols": "S Hf Si Si Hf S S Hf Si Si Hf S S Hf Si Si Hf S S Hf Si Si Hf S S Hf Si Si Hf S S Hf Si Si Hf S S Hf Si Si Hf S S Hf Si Si Hf S Si Mo Si Si Mo Si Si Mo Si Si Mo Si Si Mo Si Si Mo Si Si Mo Si Si Mo Si Si Mo Si Si Mo Si Si Mo Si Si Mo Si Si Mo Si Si Mo Si Si Mo Si", "substrate_atoms": 48, "positions_from_the_learned_potential_A": [[1.76, 0.0, 6.86], [0.0, 1.76, 7.84], [7.03, 0.0, 9.95], [1.76, 1.76, 9.95], [1.76, 0.0, 12.07], [0.0, 1.76, 12.96], [1.76, 0.0, 14.9], [0.0, 1.76, 15.78], [0.0, 0.01, 17.9], [1.75, 1.77, 17.93], [1.76, 7.03, 19.99], [6.92, 1.79, 20.97], [1.76, 3.52, 6.86], [0.0, 5.27, 7.84], [7.03, 3.52, 9.95], [1.76, 5.27, 9.95], [1.76, 3.51, 12.07], [0.0, 5.27, 12.96], [1.76, 3.51, 14.9], [0.0, 5.27, 15.78], [0.01, 3.52, 17.92], [1.76, 5.26, 17.92], [1.76, 3.52, 20.11], [0.04, 5.39, 20.96], [5.27, 0.0, 6.86], [3.51, 1.76, 7.84], [3.51, 0.0, 9.95], [5.27, 1.76, 9.95], [5.27, 0.0, 12.07], [3.51, 1.76, 12.96], [5.27, 0.0, 14.9], [3.51, 1.76, 15.78], [3.51, 7.02, 17.9], [5.26, 1.76, 17.9], [5.27, 7.03, 19.97], [3.48, 1.64, 20.97], [5.27, 3.52, 6.86], [3.51, 5.27, 7.84], [3.51, 3.52, 9.95], [5.27, 5.27, 9.95], [5.27, 3.51, 12.07], [3.51, 5.27, 12.96], [5.27, 3.51, 14.9], [3.51, 5.27, 15.78], [3.51, 3.51, 17.92], [5.28, 5.27, 17.9], [5.27, 3.51, 19.99], [3.63, 5.24, 20.96], [0.37, 6.33, 33.46], [1.07, 1.41, 32.18], [0.36, 6.33, 30.93], [6.69, 4.22, 29.62], [0.36, 6.33, 28.33], [1.07, 1.42, 27.04], [0.35, 6.33, 25.75], [1.08, 1.4, 24.48], [0.35, 6.26, 23.19], [1.77, 3.52, 33.46], [2.47, 5.63, 32.18], [1.77, 3.52, 30.93], [1.06, 1.41, 29.62], [1.77, 3.52, 28.33], [2.46, 5.62, 27.04], [1.77, 3.52, 25.71], [2.45, 5.64, 24.48], [1.77, 3.51, 23.06], [4.58, 4.93, 33.46], [5.28, 0.01, 32.18], [4.58, 4.93, 30.93], [3.87, 2.82, 29.62], [4.58, 4.93, 28.33], [5.28, 0.0, 27.04], [4.58, 4.93, 25.74], [5.28, 0.01, 24.39], [4.5, 4.93, 23.19], [5.99, 2.11, 33.46], [6.69, 4.22, 32.18], [5.99, 2.11, 30.93], [5.28, 0.0, 29.62], [5.98, 2.11, 28.33], [6.69, 4.22, 27.04], [5.98, 2.11, 25.74], [6.68, 4.21, 24.48], [6.06, 2.1, 23.19], [3.18, 0.71, 33.46], [3.88, 2.82, 32.18], [3.18, 0.71, 30.93], [2.47, 5.63, 29.62], [3.17, 0.71, 28.33], [3.87, 2.82, 27.04], [3.18, 0.71, 25.74], [3.89, 2.84, 24.48], [3.18, 0.79, 23.19]], "relaxed_positions_A": [[1.76, 0.0, 6.86], [0.0, 1.76, 7.84], [7.03, 0.0, 9.95], [1.76, 1.76, 9.95], [1.76, 0.0, 12.07], [0.0, 1.76, 12.96], [1.76, 0.0, 14.9], [0.0, 1.76, 15.78], [0.0, 0.01, 17.93], [1.75, 1.76, 17.94], [1.76, 7.03, 20.03], [6.95, 1.79, 20.99], [1.76, 3.52, 6.86], [0.0, 5.27, 7.84], [7.03, 3.52, 9.95], [1.76, 5.27, 9.95], [1.76, 3.51, 12.07], [0.0, 5.27, 12.96], [1.76, 3.51, 14.9], [0.0, 5.27, 15.78], [0.01, 3.52, 17.94], [1.76, 5.27, 17.94], [1.76, 3.52, 20.13], [0.03, 5.35, 20.99], [5.27, 0.0, 6.86], [3.51, 1.76, 7.84], [3.51, 0.0, 9.95], [5.27, 1.76, 9.95], [5.27, 0.0, 12.07], [3.51, 1.76, 12.96], [5.27, 0.0, 14.9], [3.51, 1.76, 15.78], [3.51, 7.02, 17.93], [5.26, 1.76, 17.93], [5.27, 7.03, 20.04], [3.48, 1.68, 21.0], [5.27, 3.52, 6.86], [3.51, 5.27, 7.84], [3.51, 3.52, 9.95], [5.27, 5.27, 9.95], [5.27, 3.51, 12.07], [3.51, 5.27, 12.96], [5.27, 3.51, 14.9], [3.51, 5.27, 15.78], [3.51, 3.51, 17.94], [5.28, 5.27, 17.93], [5.27, 3.52, 20.03], [3.59, 5.24, 21.0], [0.36, 6.33, 33.53], [1.07, 1.41, 32.26], [0.36, 6.33, 31.01], [6.69, 4.22, 29.69], [0.36, 6.33, 28.41], [1.07, 1.42, 27.1], [0.34, 6.32, 25.79], [1.1, 1.39, 24.53], [0.33, 6.21, 23.23], [1.77, 3.52, 33.53], [2.47, 5.63, 32.26], [1.77, 3.52, 31.01], [1.06, 1.41, 29.69], [1.77, 3.52, 28.41], [2.46, 5.62, 27.1], [1.77, 3.52, 25.76], [2.43, 5.65, 24.52], [1.76, 3.52, 23.15], [4.58, 4.93, 33.53], [5.28, 0.01, 32.26], [4.58, 4.93, 31.01], [3.87, 2.82, 29.69], [4.58, 4.93, 28.41], [5.28, 0.0, 27.12], [4.57, 4.94, 25.79], [5.28, 0.0, 24.34], [4.46, 4.95, 23.23], [5.99, 2.11, 33.53], [6.69, 4.22, 32.26], [5.99, 2.11, 31.01], [5.28, 0.0, 29.69], [5.98, 2.11, 28.41], [6.69, 4.22, 27.1], [5.99, 2.09, 25.79], [6.66, 4.18, 24.53], [6.1, 2.09, 23.23], [3.18, 0.71, 33.53], [3.88, 2.82, 32.26], [3.18, 0.71, 31.01], [2.47, 5.63, 29.69], [3.17, 0.71, 28.41], [3.87, 2.82, 27.1], [3.19, 0.71, 25.79], [3.9, 2.85, 24.52], [3.2, 0.83, 23.23]], "largest_force_eV_per_A": 0.026}, "notes_on_the_results": {"warnings": ["HfSiS has few states at its Fermi level, which its faces, strain or doping can therefore move, and it's calculated without spin–orbit coupling."]}, "run_times": ["structure search with the learned potential PET-MAD and D3 (93 atoms): 109 s on 16 vCPUs (AMD EPYC).", "r²SCAN+rVV10 relaxation of a slab in our DFT code, 3 runs (45 to 93 atoms): 35 to 116 s each on 16 vCPUs (AMD EPYC, Intel Xeon).", "r²SCAN+rVV10 single point of a slab in our DFT code (93 atoms): 225 s on 60 vCPUs (Intel Xeon).", "r²SCAN+rVV10 single point of a slab in our DFT code, 2 runs (45 to 48 atoms): 55 to 74 s each on 16 vCPUs (AMD EPYC, Intel Xeon)."]}